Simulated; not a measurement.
{"formula": "HfZr2Rh2CuAl3", "space_group": "Amm2", "property": "optical response and colour of a metal", "method": {"name": "r²SCAN", "program": "dft", "known_error": "In our tests on 21 metals, its reflectance near 633 nm missed the measured one by 4 percentage points in the median, but by 19 to 28 in copper, TiN and AuAl₂, and in an earlier test by 38 in VN."}, "notes": ["The spectrum is that of independent particles, without local fields or spin–orbit coupling. The free electrons' damping isn't calculated, but taken as 0.1 eV. The transitions between bands are smeared by 0.1 eV, and their lifetimes, which would smooth peaks and dips, are left out.", "A reflectance is a flat surface's at normal incidence, and the colour is that of its mirror reflection in daylight. They and ε are means over polarisations. The film is free-standing and has that mean ε, and the sunlight is AM1.5G. The sphere is far smaller than the wavelength, and a value for a range is a mean over photon energy.", "The lowest plasmon is taken as the first energy at which ε₁ rises through zero with an ε₂ under 2, or under 5 if that zero is sharp. The strongest peak of energy loss can lie far higher. Over 8 eV ε₁ often grazes zero, so the plasmon can be many eV wide, and another zero could have counted. Its energy hasn't been tested against measurement."], "values": {"unscreened_plasma_energy_of_free_electrons_eV": 3.37, "least_unscreened_plasma_energy_over_polarisations_eV": 1.7, "polarisation_of_plasmon_and_onset": "along a", "lowest_plasmon_eV": 16.53, "interband_onset_eV": null, "reflectance_percent": {"450 nm": 56, "550 nm": 58, "633 nm": 57, "650 nm": 58}, "permittivity_at_633_nm": {"ε1": 1.0, "ε2": 25}, "interband_ε2": {"0.5 eV": 15, "0.75 eV": 23, "1 eV": 52, "1.25 eV": 43, "1.5 eV": 35, "2 eV": 25, "3 eV": 14, "5 eV": 9.8}, "colour_CIELAB": {"L*": 80, "a*": -1, "b*": 2, "C*": 2}, "sunlight_absorbed_by_an_opaque_piece_percent": 41, "daylight_through_a_10_nm_film_percent": 18, "width_of_hyperbolic_range_eV": 0.35, "absorption_of_a_small_sphere_in_water_um2_per_um3": {"400 to 700 nm": 13, "700 to 1350 nm": 3.5}, "mean_interband_ε2_from_800_to_2500_nm": 35}, "structure": {"cell": {"a": 3.396, "b": 12.408, "c": 7.186}, "sites": [["Hf", "2a", 0, 0, 0], ["Zr", "4d", 0, 0.202, 0.3949], ["Rh", "4e", 0.5, 0.1652, 0.0961], ["Cu", "2a", 0, 0, 0.5973], ["Al", "2b", 0.5, 0, 0.3427], ["Al", "4e", 0.5, 0.1265, 0.7244]], "relaxed_in": "r²SCAN", "starting_structure": "a calculated one from the Open Quantum Materials Database"}, "ground_state": {"method": "r²SCAN", "program": "dft", "energy_above_hull_meV_per_atom": 9, "magnetic_order": "none"}, "notes_on_the_results": {"notes": ["The free electrons' plasma energy is 3.37 eV (5.3 along a, 1.8 along b and 1.7 along c). The plasmon is given for light polarised along a, where the crystal conducts best. That polarisation's ε₁ first rises through zero at 0.78 eV, but with an ε₂ of 23 that is too damped to count as a plasmon. The lowest zero that is sharp, or has little loss, is the plasmon at 16.53 eV.", "Up to 8 eV, the mean ε₂ of the transitions between bands has a local peak of 52 at 1.1 eV. For light polarised along a, the ε₂ of the transitions between bands is already over 1 at 0.3 eV, the lowest energy that is looked at, so no onset is given. A clear window, in which it stays under 1 just above the plasmon, is looked for only where the plasmon lies under 5 eV.", "At 633 nm, by axis, ε is −2.7 + 21i along a, 2.0 + 28i along b and 3.8 + 27i along c.", "The absorption of a small sphere of it in water has no strong, clear peak between 0.5 and 5 eV, but rises to 54 μm² per μm³ by 5 eV. The sphere's plasmon needs ε₁ near −3.5 and a small ε₂.", "From 0.33 eV to 0.68 eV the crystal is hyperbolic: ε₁ is negative for one polarisation and positive for another, and in both larger in size than ε₂. The loss matters least at 0.46 eV, where ε is −95 + 43i along a, 36 + 20i along b and 37 + 17i along c. Its lower end is set by the positive ε₁, and just beyond it ε is 19 + 21i along c. Its upper end is set by the negative ε₁, and just beyond it ε is −17 + 20i along a."]}, "run_times": {"this_property": ["r²SCAN single point with independent-particle optics (9 atoms, 396 k-points, 99-point k-mesh for the optics, 129 bands, k·p interpolation between the k-points): 1.8 min on 4 vCPUs (AMD EPYC)."]}}